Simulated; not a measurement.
{"formula": "MgMn5Cr(PO4)6", "space_group": "P1", "property": "band gap", "method": {"name": "HSE06, without phonons or spin–orbit coupling", "program": "dft", "known_error": "In our tests on 44 magnetic insulators of 3d metals, HSE06 missed the measured gap, mostly an edge of absorption, by 0.7 eV on average, and was usually too wide."}, "notes": ["The least direct gap is taken within one spin.", "Coordinates of k are in the reciprocal axes of the conventional cell.", "The remaining notes are on the crystal's structure and ground state.", "r²SCAN+U can choose the wrong magnetic order, or give one to a crystal that really has none."], "structure": {"cell": {"a": 8.319, "b": 8.613, "c": 8.599, "alpha": 60.48, "beta": 60.38, "gamma": 87.64}, "sites": [["Mg", "1a", -0.0012, 0.0026, -0.0065], ["Mn", "1a", 0.1919, 0.7808, 0.21], ["Mn", "1a", 0.2598, 0.1632, 0.4617], ["Mn", "1a", 0.3196, 0.4906, 0.7919], ["Mn", "1a", 0.7417, 0.6057, 0.5185], ["Mn", "1a", 0.8035, 0.9692, 0.7966], ["Cr", "1a", 0.6782, 0.281, 0.2157], ["P", "1a", 0.0082, 0.0964, 0.2954], ["P", "1a", 0.4763, 0.1731, 0.71], ["P", "1a", 0.5044, 0.5909, -0.0078], ["P", "1a", 0.526, 0.8964, 0.2776], ["P", "1a", 1.009, 0.393, 0.7107], ["P", "1a", 0.9893, 0.666, 0.0135], ["O", "1a", -0.0057, 0.8621, 0.8434], ["O", "1a", 0.0436, 0.2151, 0.704], ["O", "1a", 0.0115, 0.0674, 0.487], ["O", "1a", 0.1832, 0.2474, 0.0947], ["O", "1a", 0.1764, 0.635, 0.8881], ["O", "1a", 0.1932, 0.4827, 0.6669], ["O", "1a", 0.2779, 0.0418, 0.9013], ["O", "1a", 0.3271, 0.6507, 0.0941], ["O", "1a", 0.3609, 0.8425, 0.2679], ["O", "1a", 0.4828, 0.4021, 0.1751], ["O", "1a", 0.4843, 0.2022, 0.5147], ["O", "1a", 0.4953, 0.061, 0.3065], ["O", "1a", 0.5052, 0.3643, 0.6818], ["O", "1a", 0.5114, 0.5621, 0.8249], ["O", "1a", 0.5429, 0.7384, 0.4534], ["O", "1a", 0.6374, 0.0966, 0.732], ["O", "1a", 0.6914, 0.7284, 0.8741], ["O", "1a", 0.7213, 0.9594, 0.0658], ["O", "1a", 0.8196, 0.1268, 0.3174], ["O", "1a", 0.8364, 0.3332, 0.9288], ["O", "1a", 0.8128, 0.5104, 0.1472], ["O", "1a", 0.9773, 0.5279, 0.534], ["O", "1a", 0.986, 0.7167, 0.1688], ["O", "1a", 1.004, 0.909, 0.3028]], "relaxed_in": "r²SCAN+U (U = 1.7 eV on Mn and 1 eV on Cr)", "starting_structure": "a calculated one from the Materials Project"}, "values": {"band_gap_eV": 2.46, "gap_type": "indirect", "valence_top_at": "Γ", "conduction_bottom_at": "zone-boundary point k = (0, 0, 0.5)", "least_direct_gap_eV": 2.53, "least_direct_gap_at": "zone-boundary point k = (0, 0, 0.5)", "sizes_of_the_largest_moments_within_atomic_spheres_μB": {"Mn": 4.25, "Cr": 2.4}}, "ground_state": {"method": "r²SCAN+U", "program": "dft", "energy_above_hull_meV_per_atom": 47, "band_gap_eV": 1.02, "magnetic_order": "ferrimagnetic"}, "notes_on_the_results": {"notes": ["Both edges belong to the majority spin."]}, "run_times": {"this_property": ["HSE06 single point with band energies (37 atoms, 3×3×3 k-mesh, bands at 9 k-points, spin-polarised): 2.0 min on 32 vCPUs (AMD EPYC)."]}}